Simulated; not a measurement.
{"formula": "ZrTiO4", "space_group": "P2_1/c", "property": "elastic stiffness", "method": {"name": "r²SCAN, from the stresses under strains of about 1% with the atoms relaxed, at 0 K", "program": "dft", "known_error": "In our tests of r²SCAN on semiconductors and insulators without moments, the bulk modulus was typically 6% from the measured one (167 crystals), and the shear modulus 4%, mostly too high (57)."}, "notes": ["The constants are the independent ones, in Voigt's notation, with x along a and y in the plane of a and b.", "The first three moduli are a polycrystal's, as Hill's means of Reuss's and Voigt's bounds, and they give the sound speeds and the Debye temperature. The hydrostatic bulk modulus is a single crystal's, in the limit of zero pressure. The minimum conductivity is Cahill's estimate of what vibrations alone would carry in the same solid fully disordered, at high temperature, and isn't the crystal's.", "An elastically stable crystal can still have unstable vibrations.", "The remaining notes are on the crystal's structure and ground state.", "The gap in r²SCAN is typically 20 to 30% too narrow, by our tests."], "values": {"bulk_modulus_GPa": 219, "shear_modulus_GPa": 108, "young_modulus_GPa": 278, "poisson_ratio": 0.29, "elastically_stable": true, "elastic_constants_GPa": {"C11": 324, "C12": 176, "C13": 153, "C22": 283, "C23": 169, "C33": 421, "C44": 141, "C55": 112, "C66": 180, "C15": 54.5, "C25": -8.8, "C35": 53.5, "C46": -45.2}, "density_g_per_cm3": 4.85, "hydrostatic_bulk_modulus_GPa": 213, "bulk_modulus_bounds_GPa": [213, 225], "shear_modulus_bounds_GPa": [93.4, 122], "universal_anisotropy_index": 1.6, "bulk_over_shear_modulus": 2.03, "young_moduli_along_x_y_z_GPa": [182, 147, 288], "linear_compressibilities_along_x_y_z_per_TPa": [1.88, 1.59, 1.23], "longitudinal_sound_speed_km_per_s": 8.64, "transverse_sound_speed_km_per_s": 4.71, "mean_sound_speed_km_per_s": 5.25, "debye_temperature_K": 691, "minimum_lattice_thermal_conductivity_W_per_m_K": 2.0}, "measured": ["Measured on ZrTiO4 (alloy, Pbcn): Young's modulus 161 GPa (impulse excitation on ceramics of several porosities).", "Measured on ZrTiO4 (columbite-type (alpha-PbO2), disordered cations, Pbcn): bulk modulus 144 GPa (ceramic, 300 K, high-pressure x-ray diffraction).", "Measured on ZrTiO4 (orthorhombic, Pbcn): density 5.15 g/cm³ (theoretical density from unit cell)."], "structure": {"cell": {"a": 5.624, "b": 4.755, "c": 5.64, "beta": 112.87}, "sites": [["Zr", "2a", 0, 0, 0], ["Ti", "2d", 0.5, 0, 0.5], ["O", "4e", 0.164, 0.1786, 0.3649], ["O", "4e", 0.362, 0.7043, 0.6686]], "relaxed_in": "r²SCAN", "starting_structure": "a calculated one from the Alexandria database"}, "ground_state": {"method": "r²SCAN", "program": "dft", "energy_above_hull_meV_per_atom": 60, "magnetic_order": "none"}, "notes_on_the_results": {"notes": ["The remaining notes are on the crystal's structure and ground state.", "Another structure of this formula, one from Alexandria in space group P2/c, lies 55 meV per atom below the crystal."]}, "run_times": {"this_property": ["r²SCAN relaxation in a fixed cell for the elastic constants, 9 runs (12 atoms, 120 k-points): from 10 s (5 steps) to 24 s (4 steps) on 16 vCPUs, summing to 2.2 min."]}}